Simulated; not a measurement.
{"material": "amorphous SiO₂/largely crystalline HfO₂ with an oxide layer of Ce", "family": "dipole layers between amorphous silica and largely crystalline hafnia", "design": {"dopant": "Ce", "codopant": null, "share": 50}, "added_cations_1e14_per_cm2": {"Ce": 7.26}, "method": "Learned potentials made this structure. NEP89 quenched the two films, and PET-MAD relaxed them, and then, with every mass set to 25 u, melted the middle of the stack at 5000 K, held it at 3200 K for 4.5 ps, cooled it to 1400 K in 9 ps and then to 100 K, and relaxed it. r²SCAN at 500 eV (PAW, Γ point, dipole correction) then relaxed it for up to 12 steps, towards 0.12 eV/Å. Atoms tagged 0 stayed where the potentials put them, and those tagged 2 moved as one body. The undoped stacks' and crystalline oxides' values were calculated beforehand in the DFT code, with the same PAW files. A threshold shift is the vacuum step of a blank, which is the same stack with a layer of HfO₂, less this stack's.", "check_against_measurements": "This method missed its check: for six elements, differences between mean shifts were 0.32 V off, where 0.25 was allowed and predicting no change gives 0.44. That supports a large change's direction, and not its size. The other quantities are unchecked. No measured shift was compared for Ce.", "limits": "There is no silicon channel, gate metal or fixed charge, and the layer was put at the interface by hand. The potentials have no explicit long-range electrostatics. PET-MAD's energies favour large dipoles more than r²SCAN's do, so it probably exaggerates differences between layers. The slab's free faces can set its gap. The melt's height is fixed by an assumed volume for each oxide, which the added thickness mostly repeats.", "note": "This is one small glass. Its step scatters from glass to glass by 0.6 to 1.2 V, depending on the layer, so only the mean of many is a prediction. A state's shares are as the DFT code divides it among the atoms, and another division would give other shares.", "zero_of_the_shifts": "The blank only adds HfO₂ to HfO₂, which should shift nothing, yet its vacuum step lies 0.26 ± 0.05 V from that of the stack with no layer, for an unknown cause. So the zero of these shifts is unsure by about that much, and those from the blank were mostly more negative than the measured ones.", "threshold_shift_of_all_cells_V": {"mean": -0.481, "standard_error": 0.057, "cells": 124, "mean_from_the_stack_with_no_layer": -0.22}, "left_out_of_the_mean_because": "the gap was under 0.2 eV", "r2SCAN": {"vacuum_step_hafnia_less_silica_eV": 0.59, "slab_gap_eV": 0.03, "highest_filled_state_shares": {"O": 0.96, "Si": 0.0, "Hf": 0.04, "Ce": 0.0}, "lowest_empty_state_shares": {"O": 0.03, "Si": 0.0, "Hf": 0.0, "Ce": 0.97}, "threshold_shift_V": -2.16, "largest_force_left_eV_per_angstrom": 0.071, "dopants": {"Ce": {"effective_coordination_number": 4.71, "oxygen_bond_angstrom": 2.225, "share_of_its_oxygens_on_Si": 0.4, "share_of_its_oxygens_on_Hf": 0.6}}, "Si_O_Si_bridges": 37, "oxygens_on_one_Si": 22, "O_O_bonds": 0}, "structure_from_the_learned_potentials": {"cell_angstrom": [10.5, 10.5, 30.0], "elements": "O Si Si O O Si Si O O Si O O O O O O Si Si O O O O O Si O O O O O Si O O Si Si Si O O O O O Si O Si O O Si O Si O O O O O O Si Si Si O Si O Si O O O O O Si Si Si O O O O O O O Hf O O Hf Hf O Hf O Hf O O Hf O O O Hf O O Hf O Hf O O Hf O O O O Hf O O O Hf Hf O O O Hf O Hf O Hf O O O Hf O Hf O Hf O O O Hf O O Hf O O Hf O Hf O O O Hf O O O O O Ce Ce Ce O O Ce Ce O O Ce O O O O Ce O O O O Ce O", "tags": "011101101001001000001100111100000101100011010011010001100011010011011000122121121211212112122221111211222212211222212111211221121211122122112122111111111111111111111111", "positions_angstrom": [[3.617, 1.126, 7.585], [9.766, 0.737, 15.13], [7.188, 1.971, 11.28], [8.178, 1.069, 10.401], [2.63, 7.328, 5.758], [8.758, 7.971, 12.376], [1.673, 1.078, 11.009], [6.095, 4.151, 5.995], [7.481, 8.9, 12.604], [1.507, 3.139, 6.381], [9.418, 0.23, 6.212], [10.215, 5.604, 10.935], [2.141, 4.634, 6.142], [0.182, 6.115, 6.204], [9.088, 4.32, 14.21], [10.441, 2.784, 6.048], [6.279, 2.517, 6.185], [1.749, 6.162, 6.534], [7.219, 9.412, 7.064], [8.988, 1.961, 8.135], [1.373, 7.786, 10.01], [0.72, 6.288, 15.162], [2.459, 2.173, 5.484], [8.832, 9.543, 7.164], [9.571, 1.713, 13.809], [4.324, 8.409, 11.335], [9.346, 8.001, 10.843], [2.371, 3.907, 15.439], [9.32, 8.074, 6.768], [2.61, 7.685, 8.854], [4.846, 8.746, 6.525], [6.202, 2.205, 7.784], [6.778, 5.261, 6.986], [7.458, 4.978, 17.217], [9.443, 6.507, 7.14], [0.283, 1.11, 10.127], [8.142, 1.048, 18.943], [1.699, 2.822, 7.976], [9.465, 6.393, 8.771], [7.808, 2.2, 5.734], [4.039, 1.712, 17.39], [6.077, 6.476, 10.937], [3.26, 8.761, 6.301], [4.316, 2.79, 14.147], [5.09, 1.649, 5.469], [9.194, 1.832, 6.51], [2.832, 1.746, 10.083], [3.172, 9.299, 12.24], [9.324, 9.931, 8.663], [4.431, 3.265, 17.228], [3.969, 6.852, 9.167], [2.619, 8.9, 7.779], [6.53, 4.688, 8.485], [4.832, 5.969, 14.08], [8.478, 2.918, 13.763], [3.077, 2.262, 8.612], [6.088, 8.315, 7.431], [6.265, 6.781, 6.941], [10.426, 6.981, 10.116], [7.145, 2.407, 14.491], [3.602, 1.123, 5.954], [3.283, 9.313, 18.858], [8.343, 5.433, 6.641], [1.749, 6.509, 8.142], [6.238, 1.103, 12.166], [0.644, 10.405, 14.794], [5.746, 3.326, 8.862], [9.382, 0.907, 9.354], [5.122, 7.516, 10.186], [5.972, 8.356, 9.064], [3.092, 10.142, 5.451], [4.138, 3.494, 8.712], [8.75, 5.804, 16.71], [0.286, 7.841, 22.525], [0.334, 9.592, 24.48], [9.822, 8.215, 16.085], [1.7, 9.59, 23.005], [2.464, 8.177, 16.157], [8.222, 7.996, 18.917], [6.949, 2.584, 23.024], [6.359, 7.764, 19.782], [5.538, 0.838, 22.535], [4.551, 4.888, 18.737], [3.856, 5.752, 16.919], [9.541, 4.335, 24.116], [1.506, 6.211, 20.962], [8.393, 9.588, 24.545], [4.52, 4.458, 15.399], [5.286, 0.834, 17.992], [8.06, 4.334, 22.737], [1.676, 2.606, 20.877], [6.949, 6.085, 23.023], [3.136, 9.588, 24.54], [8.395, 6.088, 24.545], [1.7, 2.59, 23.003], [10.192, 1.782, 16.304], [2.64, 7.753, 20.018], [3.828, 0.933, 15.92], [9.308, 9.53, 20.912], [6.952, 9.586, 23.019], [9.502, 5.554, 20.11], [8.398, 10.468, 15.491], [5.579, 2.584, 24.496], [5.533, 4.333, 22.537], [1.699, 6.09, 23.005], [2.815, 7.841, 22.721], [7.071, 6.15, 20.907], [8.063, 7.836, 22.732], [9.539, 7.837, 24.115], [0.792, 4.343, 20.22], [2.616, 4.761, 19.117], [5.535, 7.829, 22.537], [8.394, 2.584, 24.549], [9.541, 0.837, 24.114], [5.58, 6.082, 24.496], [1.06, 8.37, 14.78], [0.284, 4.339, 22.524], [2.238, 0.815, 19.947], [3.954, 10.381, 13.154], [1.784, 9.45, 20.874], [0.336, 2.59, 24.481], [9.696, 2.356, 18.134], [4.092, 1.257, 20.36], [4.282, 4.338, 24.118], [5.578, 9.586, 24.486], [7.656, 4.28, 20.104], [0.407, 4.003, 18.18], [2.817, 0.838, 22.719], [9.52, 3.084, 20.242], [4.282, 7.837, 24.118], [6.629, 5.701, 18.447], [6.425, 9.658, 20.589], [9.145, 0.991, 20.68], [2.813, 4.342, 22.721], [0.335, 6.088, 24.482], [5.94, 1.094, 19.957], [0.288, 0.844, 22.523], [4.284, 0.837, 24.116], [5.935, 8.395, 17.859], [5.723, 3.562, 19.636], [8.066, 0.836, 22.729], [9.222, 6.22, 14.79], [3.137, 2.589, 24.532], [3.136, 6.091, 24.537], [8.07, 3.704, 18.08], [5.647, 9.266, 15.188], [1.628, 1.868, 12.403], [9.822, 7.627, 20.364], [5.652, 0.88, 14.22], [1.626, 5.668, 17.113], [1.258, 7.257, 18.664], [6.423, 4.622, 16.049], [2.238, 2.08, 14.456], [5.918, 7.59, 13.563], [4.45, 6.821, 19.732], [9.933, 7.906, 13.467], [7.947, 8.676, 16.721], [8.083, 3.104, 12.113], [8.134, 6.418, 12.669], [6.348, 3.029, 10.324], [7.453, 7.28, 15.025], [8.048, 5.245, 10.845], [2.609, 1.475, 18.085], [2.183, 10.05, 11.189], [0.208, 0.994, 19.315], [7.31, 2.326, 20.986], [4.154, 9.178, 16.952], [2.344, 8.322, 13.199]]}, "structure_after_r2SCAN": {"cell_angstrom": [10.5, 10.5, 30.0], "elements": "O Si Si O O Si Si O O Si O O O O O O Si Si O O O O O Si O O O O O Si O O Si Si Si O O O O O Si O Si O O Si O Si O O O O O O Si Si Si O Si O Si O O O O O Si Si Si O O O O O O O Hf O O Hf Hf O Hf O Hf O O Hf O O O Hf O O Hf O Hf O O Hf O O O O Hf O O O Hf Hf O O O Hf O Hf O Hf O O O Hf O Hf O Hf O O O Hf O O Hf O O Hf O Hf O O O Hf O O O O O Ce Ce Ce O O Ce Ce O O Ce O O O O Ce O O O O Ce O", "tags": "011101101001001000001100111100000101100011010011010001100011010011011000122121121211212112122221111211222212211222212111211221121211122122112122111111111111111111111111", "positions_angstrom": [[3.617, 1.126, 7.585], [9.897, 0.517, 14.964], [7.154, 1.899, 11.239], [8.171, 1.038, 10.364], [2.63, 7.328, 5.758], [8.795, 7.877, 12.414], [1.697, 1.011, 10.994], [6.095, 4.151, 5.995], [7.529, 8.802, 12.681], [1.507, 3.139, 6.381], [9.418, 0.23, 6.212], [10.218, 5.528, 10.901], [2.141, 4.634, 6.142], [0.182, 6.115, 6.204], [9.194, 4.145, 14.085], [10.441, 2.784, 6.048], [6.279, 2.517, 6.185], [1.749, 6.162, 6.534], [7.219, 9.412, 7.064], [8.988, 1.961, 8.135], [1.362, 7.75, 10.009], [0.861, 6.042, 15.08], [2.459, 2.173, 5.484], [8.832, 9.543, 7.164], [9.626, 1.499, 13.658], [4.39, 8.408, 11.325], [9.329, 7.914, 10.86], [2.55, 3.598, 15.399], [9.32, 8.074, 6.768], [2.61, 7.685, 8.854], [4.846, 8.746, 6.525], [6.202, 2.205, 7.784], [6.778, 5.261, 6.986], [7.673, 4.566, 17.129], [9.443, 6.507, 7.14], [0.299, 1.087, 10.118], [8.373, 0.468, 18.77], [1.699, 2.822, 7.976], [9.465, 6.393, 8.771], [7.808, 2.2, 5.734], [4.287, 1.328, 17.315], [6.12, 6.423, 10.868], [3.26, 8.761, 6.301], [4.488, 2.49, 14.108], [5.09, 1.649, 5.469], [9.194, 1.832, 6.51], [2.848, 1.69, 10.062], [3.193, 9.231, 12.224], [9.324, 9.931, 8.663], [4.661, 2.881, 17.139], [3.969, 6.852, 9.167], [2.619, 8.9, 7.779], [6.53, 4.688, 8.485], [4.966, 5.62, 13.992], [8.573, 2.74, 13.682], [3.077, 2.262, 8.612], [6.088, 8.315, 7.431], [6.265, 6.781, 6.941], [10.429, 6.938, 10.113], [7.261, 2.195, 14.421], [3.602, 1.123, 5.954], [3.503, 8.875, 18.861], [8.343, 5.433, 6.641], [1.749, 6.509, 8.142], [6.184, 0.994, 12.052], [0.739, 10.144, 14.599], [5.746, 3.326, 8.862], [9.396, 0.899, 9.35], [5.143, 7.499, 10.181], [5.972, 8.356, 9.064], [3.092, 10.142, 5.451], [4.138, 3.494, 8.712], [9.0, 5.36, 16.654], [0.486, 7.296, 22.4], [0.534, 9.048, 24.355], [9.982, 7.949, 16.081], [1.9, 9.046, 22.88], [2.631, 7.987, 16.044], [8.426, 7.533, 18.828], [7.149, 2.039, 22.898], [6.57, 7.247, 19.683], [5.738, 0.294, 22.41], [4.742, 4.448, 18.67], [4.023, 5.382, 16.857], [9.741, 3.79, 23.99], [1.733, 5.683, 20.834], [8.593, 9.044, 24.42], [4.716, 4.149, 15.342], [5.522, 0.429, 17.91], [8.26, 3.789, 22.612], [1.854, 2.069, 20.751], [7.149, 5.54, 22.898], [3.336, 9.044, 24.414], [8.595, 5.543, 24.42], [1.9, 2.045, 22.877], [10.441, 1.532, 16.115], [2.849, 7.251, 19.962], [4.088, 0.601, 15.827], [9.486, 9.015, 20.816], [7.152, 9.041, 22.894], [9.714, 5.033, 19.999], [8.546, 10.272, 15.426], [5.779, 2.039, 24.371], [5.733, 3.789, 22.412], [1.899, 5.546, 22.88], [3.015, 7.296, 22.596], [7.264, 5.624, 20.792], [8.264, 7.291, 22.607], [9.739, 7.292, 23.99], [0.994, 3.811, 20.113], [2.804, 4.26, 18.992], [5.735, 7.285, 22.411], [8.594, 2.039, 24.424], [9.741, 0.293, 23.989], [5.78, 5.538, 24.371], [1.184, 8.11, 14.732], [0.484, 3.795, 22.398], [2.433, 0.283, 19.823], [3.856, 10.368, 13.166], [1.927, 8.919, 20.762], [0.536, 2.045, 24.356], [9.868, 1.87, 18.008], [4.267, 0.811, 20.246], [4.482, 3.793, 23.992], [5.778, 9.042, 24.361], [7.857, 3.775, 20.001], [0.603, 3.505, 18.069], [3.017, 0.294, 22.594], [9.706, 2.555, 20.081], [4.482, 7.292, 23.992], [6.831, 5.271, 18.349], [6.626, 9.135, 20.504], [9.363, 0.445, 20.55], [3.013, 3.798, 22.596], [0.535, 5.543, 24.356], [6.11, 0.56, 19.916], [0.488, 0.299, 22.398], [4.484, 0.292, 23.991], [6.136, 8.012, 17.79], [5.912, 3.135, 19.562], [8.266, 0.292, 22.604], [9.351, 6.011, 14.808], [3.337, 2.045, 24.407], [3.336, 5.546, 24.411], [8.238, 3.232, 17.938], [5.672, 8.983, 15.038], [1.672, 1.78, 12.393], [10.081, 7.117, 20.227], [5.83, 0.597, 14.158], [1.775, 5.166, 17.016], [1.503, 6.8, 18.557], [6.63, 4.321, 15.935], [2.453, 1.727, 14.406], [6.026, 7.326, 13.644], [4.654, 6.357, 19.635], [10.005, 7.715, 13.441], [8.154, 8.526, 16.824], [8.08, 3.012, 12.066], [8.139, 6.308, 12.646], [6.357, 3.024, 10.316], [7.594, 7.068, 15.1], [8.067, 5.165, 10.873], [2.858, 1.001, 17.972], [2.193, 9.972, 11.161], [0.423, 0.482, 19.148], [7.508, 1.785, 20.847], [4.315, 8.844, 16.93], [2.439, 8.143, 13.118]]}, "run_times": ["melt and quench of 2 cells with the learned potential PET-MAD, 64 runs (168 atoms): 2,114 to 5,692 s each on 4 vCPUs (AMD EPYC, Intel Xeon).", "r²SCAN relaxation, 128 runs (168 atoms): 595 to 18,327 s each on 16 vCPUs (AMD EPYC, Intel Xeon).", "HSE06 single point, 4 runs (168 atoms): 548 to 1,435 s each on 16 vCPUs (AMD EPYC, Intel Xeon)."]}